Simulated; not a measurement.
{"formula": "AgSnTeS4", "space_group": "Imma", "property": "plasma frequency and Fermi velocity", "method": {"name": "r²SCAN", "program": "The DFT code and BoltzTraP2 26.3.1", "known_error": "In our tests on 28 metals, its plasma frequencies missed the measured ones by 13% in the median and were mostly too high, most of all in the magnets Fe and FeSn, at 1.7 and 2.6 times the measured."}, "notes": ["BoltzTraP2 interpolated the bands from 115 irreducible k-points. The sums over the Fermi surface are at 300 K, without spin–orbit coupling. The plasma frequency is Drude's, unscreened. All electrons are taken to have one mean free path λ, which isn't calculated. Correlations that make electrons heavier are left out."], "structure": {"cell": {"a": 7.682, "b": 8.266, "c": 10.599}, "sites": [["Ag", "4e", 0, 0.25, 0.6415], ["Sn", "4c", 0.25, 0.25, 0.25], ["Te", "4a", 0, 0, 0], ["S", "8h", 0, 0.0252, 0.2516], ["S", "8i", 0.232, 0.25, -0.0017]], "relaxed_in": "r²SCAN", "starting_structure": "a calculated one from the Alexandria database"}, "values": {"plasma_frequency_eV": 2.41, "rms_fermi_velocity_1e5_m_per_s": 3.99, "resistivity_times_mean_free_path_1e-16_ohm_m2": 35.9, "lowest_plasma_frequency_eV": 1.83, "highest_plasma_frequency_eV": 3.28, "resistivity_times_mean_free_path_along_best_axis_1e-16_ohm_m2": 19.6, "resistivity_times_mean_free_path_along_worst_axis_1e-16_ohm_m2": 62.0}, "ground_state": {"method": "r²SCAN", "program": "dft", "energy_above_hull_meV_per_atom": 122, "magnetic_order": "none"}, "notes_on_the_results": {"notes": ["The plasma frequency is 3.28 eV along b, 1.83 along c and 1.83 along a, with a root mean square of 2.41. On their own k-mesh, these sums have 0.34 states per eV and atom at the Fermi level.", "The resistivity times λ is 19.6 × 10⁻¹⁶ Ω m² along b, 61.3 along c and 62.0 along a, with a harmonic mean of 35.9."]}, "run_times": {"this_property": ["r²SCAN single point with band energies, 3 runs (14 atoms, 5×5×5 k-mesh): from 10 s (bands at 46 k-points) to 25 s (bands at 320 k-points) on 16 vCPUs (AMD EPYC), summing to 52 s.", "BoltzTraP2, band interpolation and Boltzmann transport, 2 runs (14 atoms, 4 bands): 4 s (46 irreducible k-points) and 4 s (115 irreducible k-points) on 4 vCPUs (AMD EPYC).", "Together these used 14 vCPU-minutes."]}}